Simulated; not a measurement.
{"formula": "Ba5Ta2O9Cl2", "space_group": "P6_3/mmc", "property": "effective masses", "method": {"name": "r²SCAN without spin–orbit coupling or phonons, as the bare bands' conductivity masses, averaged over each edge's carriers at 300 K", "program": "The DFT code and BoltzTraP2 26.3.1", "known_error": "We have no test on bands as narrow as its holes', whose masses depend strongly on the functional, and whose real carriers often hop as small polarons, while in our tests the electrons' masses of 12 semiconductors were 8% off HSE06's."}, "notes": ["A carrier's mass is the harmonic mean over directions.", "The distance to the next band is the least at one k-point, among the states within 0.1 eV of the edge.", "Values are capped at 50 mₑ. A heavier mass is only rough, and the interpolation's noise can make it far too light.", "The remaining notes are on the crystal's structure and ground state.", "In a wide-gap oxide of Ti, V, Nb, Ta, Mo or W, the gap in r²SCAN is typically 0 to 15% below the measured edge of absorption, by our tests."], "structure": {"cell": {"a": 5.966, "c": 24.959}, "sites": [["Ba", "2c", "1/3", "2/3", 0.25], ["Ba", "4f", "1/3", "2/3", 0.0822], ["Ba", "4f", "1/3", "2/3", 0.6725], ["Ta", "4e", 0, 0, 0.1898], ["O", "6h", 0.852, 0.704, 0.25], ["O", "12k", 0.1628, 0.3256, 0.1557], ["Cl", "4f", "1/3", "2/3", 0.5473]], "relaxed_in": "r²SCAN", "starting_structure": "a measured one from the Crystallography Open Database"}, "values": {"electron_mass_mₑ": 0.75, "electron_masses_by_direction_mₑ": {"in the ab plane": 0.58, "along c": 1.7}, "electron_density_of_states_mass_mₑ": 0.78, "effective_density_of_conduction_states_at_300_K_per_cm3": 1.7e+19, "conduction_bottom_at": "Γ", "distance_to_the_next_conduction_band_eV": 0.0, "hole_mass_mₑ": 3.3, "hole_masses_by_direction_mₑ": {"in the ab plane": 2.2, "along c": "over 50"}, "hole_density_of_states_mass_mₑ": 3.7, "effective_density_of_valence_states_at_300_K_per_cm3": 1.8e+20, "valence_top_at": "Γ", "distance_to_the_next_valence_band_eV": 0.0}, "ground_state": {"method": "r²SCAN", "program": "dft", "energy_above_hull_meV_per_atom": 0, "magnetic_order": "none"}, "notes_on_the_results": {"notes": ["Holes, whose edge lies at Γ: 2.21 mₑ in the ab plane and 60000 along c, with a harmonic mean of 3.31. Their density-of-states mass, with all bands and valleys, is 3.70 mₑ. Two bands meet at the edge, to within 5 meV."]}, "run_times": {"this_property": ["r²SCAN single point with band energies, 5 runs (36 atoms, 16 k-points): from 12 s (bands at 16 k-points) to 2.1 min (bands at 320 k-points) on 16 vCPUs (AMD EPYC), summing to 4.8 min.", "r²SCAN single point with band energies (36 atoms, 16 k-points, bands at 1 k-point): 19 s on 4 vCPUs (AMD EPYC).", "BoltzTraP2, band interpolation and Boltzmann transport (36 atoms, 12 bands, 54 irreducible k-points): 4 s on 4 vCPUs (AMD EPYC).", "Together these used 78 vCPU-minutes."]}}